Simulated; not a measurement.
{"formula": "SrRhC2", "space_group": "Amm2", "property": "electric field gradients and quadrupole couplings", "method": {"name": "r²SCAN", "program": "dft", "known_error": "In our tests on 74 crystals, 83 quadrupole couplings of various elements lay typically 10% from the measured ones, and within 25% four times in five, though small ones can be far off."}, "notes": ["The gradients are for atoms at rest. Vzz is the tensor's principal value of largest size. A coupling is the size of eQVzz/h, for the isotope's tabulated quadrupole moment Q (Stone, IAEA, INDC(NDS)-0833, 2021)."], "caution": "Some of these results are doubtful; see the notes after them.", "values": {"sites": {"Sr": {"Vzz_1e21_V_per_m2": -4.85, "asymmetry": 0.29, "Vzz_axis": "along a", "isotope": "87Sr", "quadrupole_coupling_size_MHz": 35.7, "highest_NQR_line_MHz": 5.92}, "Rh": {"Vzz_1e21_V_per_m2": 8.17, "asymmetry": 0.94}, "C": {"Vzz_1e21_V_per_m2": -3.51, "asymmetry": 0.38}}}, "structure": {"cell": {"a": 4.195, "b": 4.722, "c": 6.28}, "sites": [["Sr", "2a", 0, 0, 0], ["Rh", "2b", 0.5, 0, 0.3763], ["C", "4e", 0.5, 0.1419, 0.7017]], "relaxed_in": "r²SCAN", "starting_structure": "a calculated one from the Alexandria database"}, "ground_state": {"method": "r²SCAN", "program": "dft", "energy_above_hull_meV_per_atom": 30, "magnetic_order": "none"}, "notes_on_the_results": {"notes": ["At Rh and C, a coarser mesh of k-points may change the gradient by up to a quarter, or by 0.04 × 10²¹ V/m² where it is small.", "Where the asymmetry is near 1, Vzz's sign and axis say little."]}, "run_times": {"this_property": ["r²SCAN single point with electric field gradients, 2 runs (4 atoms): 11 s (6,048 k-points) and 26 s (16,128 k-points) on 16 vCPUs (AMD EPYC)."]}}